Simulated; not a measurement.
{"formula": "InP", "space_group": "F-43m", "property": "refractive index and optical absorption", "method": {"name": "r²SCAN+rVV10 by independent particles, moved to HSE06's gap, without excitons, local fields, phonons or spin–orbit coupling", "program": "dft", "known_error": "In our tests on 54 crystals with direct gaps over 1.2 eV, it missed the refractive index measured below the gap by 3% on average, while Abbe numbers were about a quarter too high, and absorption near the edge was often only half the measured."}, "notes": ["The onsets share the error of HSE06's gap. In our tests on 150 semiconductors to which it gave 1 to 4 eV, HSE06 missed the measured gap by 0.3 eV on average, and was up to about 1 eV too narrow in ionic ones."], "caution": "Some of these results are doubtful; see the notes after them.", "structure": {"cell": {"a": 5.886}, "sites": [["In", "4a", 0, 0, 0], ["P", "4c", 0.25, 0.25, 0.25]], "relaxed_in": "r²SCAN+rVV10", "starting_structure": "a measured one from the Crystallography Open Database"}, "values": {"refractive_index_at_long_wavelengths": 3.02, "electronic_permittivity": 9.13, "refractive_index_at_589_nm": 3.4, "abbe_number": null, "onset_of_direct_absorption_at_1_per_μm_eV": 1.46, "onset_above_band_gap_eV": 0.04, "onset_of_direct_absorption_at_10_per_μm_eV": 2.71, "direct_absorption_at_589_nm_per_μm": 4.8, "efficiency_of_an_ideal_solar_cell_0.5_μm_thick_by_direct_absorption_percent": 30.6}, "measured": ["The measured electronic permittivity is 9.61, at 300 K (quoted by Skelton et al., arXiv:2005.00277, 2020).", "The measured refractive index is 3.05, for light of 10 μm (quoted by Durvasula and Murarka, GACIAC HB-84-01, 1984).", "An index that is measured with visible or near-infrared light lies above its long-wavelength limit, and the more so the nearer the light is to the gap.", "Measured: electronic permittivity 9.61 (cubic).", "Measured: electronic permittivity 9.6 (table mostly at 300 K).", "Measured: electronic permittivity 9.61 (300 K).", "Measured: refractive index 3.45 (at the band-gap energy).", "Measured: refractive index 3.549 (at 619.9 nm, spectroscopic ellipsometry).", "Measured: refractive index 3.1 (298 K)."], "ground_state": {"method": "r²SCAN+rVV10", "program": "dft", "energy_above_hull_meV_per_atom": 0, "magnetic_order": "none"}, "notes_on_the_results": {"notes": ["Every transition is moved up by 0.36 eV, which makes the least direct gap 1.42 eV, as in HSE06. That is also its band gap.", "The transition across r²SCAN+rVV10's least direct gap, at Γ, is allowed: its Kane energy 2|p|²/m is 13 eV, as a mean over polarisations. That is summed over the 3 transitions within about 0.03 eV of the lowest.", "Up to 8 eV, the mean ε₂, smoothed, has peaks of 11 at 3.3 eV, 28 at 4.9 eV and 12 at 6.3 eV.", "Light of 589 nm lies above the direct gap, so the index there is the real part of a complex one, which we haven't tested and which can change fast with the wavelength. The index rises by 0.2399 from 656 to 486 nm, for an Abbe number of 10.0, which doesn't count, since the crystal absorbs at or near those wavelengths.", "Sunlight (AM1.5G) offers 32.1 mA/cm² above the band gap of 1.42 eV, of which a film 500 nm thick on a mirror, with no reflection at its front, absorbs 29.6. With only the radiative loss of a perfect absorber with that gap, a film's efficiency would be 30.6%.", "The remaining notes are on the crystal's structure and ground state.", "At its size, the gap in r²SCAN+rVV10 is typically 20 to 40% too narrow, by our tests, and can be under half the real one."]}, "run_times": {"this_property": ["HSE06 single point with band energies (2 atoms, 7×7×7 k-mesh, bands at 2 k-points): 27 s on 16 vCPUs (Intel Xeon).", "r²SCAN+rVV10 single point with independent-particle optics, 2 runs (2 atoms, 7×7×7 k-mesh): 3 s (1 k-point for the optics, 4 empty bands) and 10 s (11 empty bands) on 4 vCPUs (Intel Xeon).", "Together these used 8.1 vCPU-minutes."]}}